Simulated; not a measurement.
{"formula": "TmPaGe2O8", "space_group": "I-4m2", "property": "band gap", "method": {"name": "HSE06, without phonons or spin–orbit coupling, but for the values that name the coupling", "program": "our DFT code", "known_error": "In our three tests on gaps that end in an empty f level, HSE06 without spin–orbit coupling lay 0 to 1.1 eV above the measured optical gap."}, "notes": ["Real 4f levels can lie within the gap, and absorb light below it.", "Coordinates of k are in the reciprocal axes of the conventional cell.", "The remaining notes are on the crystal's structure and ground state.", "Few compounds of Pa have been made, so a missing competing phase is likelier than usual.", "Tm is calculated as trivalent, with its 4f electrons held in the core, so their moment and levels are left out. Its PAW file is pslibrary's, regenerated with an added f projector that was set by agreement with VASP.", "Tm's empty 4f level may really lie below the conduction band, and narrow the gap.", "The ground state's values with spin–orbit coupling are our DFT code's without it, plus the changes that VASP finds in r²SCAN, since our DFT code can't add it with our PAW files that hold 4f electrons in the core."], "caution": "The crystal's structure or ground state is in some doubt; see the notes after the results.", "structure": {"cell": {"a": 6.971, "c": 6.396}, "sites": [["Tm", "2a", 0, 0, 0], ["Pa", "2c", 0, 0.5, 0.25], ["Ge", "2b", 0, 0, 0.5], ["Ge", "2d", 0, 0.5, 0.75], ["O", "8i", 0.1868, 0, 0.6823], ["O", "8i", 0.3158, 0, 0.0638]], "relaxed_in": "r²SCAN", "starting_structure": "a calculated one from the Alexandria database"}, "values": {"band_gap_eV": 5.04, "gap_type": "direct", "valence_top_at": "zone-boundary point k = (0.5, 0, 0.5)", "conduction_bottom_at": "zone-boundary point k = (0.5, 0, 0.5)", "least_direct_gap_eV": 5.04, "band_gap_with_spin_orbit_eV": 4.6, "least_direct_gap_with_spin_orbit_eV": 4.63}, "ground_state": {"method": "r²SCAN", "program": "our DFT code", "energy_above_hull_meV_per_atom": 23, "band_gap_eV": 3.61, "band_gap_with_spin_orbit_eV": 3.17, "magnetic_order_without_4f_moments": "none"}, "notes_on_the_results": {"notes": ["The valence bands are as high at the zone-boundary point k = (1, 0, 0), to within 0.01 eV.", "The gap with spin–orbit coupling is HSE06's, less the 0.44 eV that the coupling takes from the gap in VASP's r²SCAN on this structure. That is only an estimate, and may be too wide, since VASP's band edges weren't searched for. The least direct gap with it is estimated in the same way. The coupling can't be added in our DFT code, since our PAW files with 4f electrons in the core are only scalar-relativistic.", "The remaining notes are on the crystal's structure and ground state.", "The ground state's band edges weren't searched for again with spin–orbit coupling, so its gap with that may be too wide."]}, "run_times": {"this_property": ["Our DFT code, HSE06 single point with band energies (12 atoms, 32 k-points, bands at 1 k-point): 33 s on 16 vCPUs (Intel Xeon)."]}}